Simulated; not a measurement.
{"formula": "CaCuO2", "space_group": "P4/mmm", "property": "surface energy and band edges", "of": {"face": "(1 1 2)", "termination": "half a plane of O, with CaCu at 0.68 Å beneath it as cut"}, "method": {"name": "r²SCAN on a slab", "program": "dft", "known_error": "Magnets with a gap are untested, and on ten faces of other crystals ionisation energies were on average 0.8 eV too low in r²SCAN and 0.4 eV off in HSE06, and up to 1.7 and 1.1 too low."}, "notes": ["The slab was started in the crystal's magnetic order, and no other was tried at the face.", "The moments are sizes, for each element's outermost atoms, however deep those lie. Each is within a sphere whose radius is about 0.4 of its atom's shortest bond, so a change in that bond at the face changes the value by that alone.", "The cut leaves half of one plane on each side, and a face that ends in a whole plane can have very different values.", "The cut breaks 23.5 Ca–O (2.49 Å) and 5.9 Cu–O (1.92 Å) bonds per nm², for the two new faces together.", "The slab's atoms weren't shaken in DFT, so any distortion that orders the orbitals at the face may have been missed. In our tests with a U on six faces whose ions have a choice of orbitals, shaking lowered two surface energies, by 12 and 23%.", "The slab is bare and stoichiometric. A learned potential (PET-OMat) chose its cut and starting positions, from which r²SCAN relaxed it, with its middle held. A reconstruction may have been missed.", "The remaining notes are on the crystal's structure and ground state.", "A non-collinear magnetic order, of which none was calculated, may be lower.", "r²SCAN can choose the wrong magnetic order, or give one to a crystal that really has none."], "caution": "Some of these results are doubtful; see the notes after them.", "structure": {"cell": {"a": 3.833, "c": 3.165}, "sites": [["Ca", "1a", 0, 0, 0], ["Cu", "1d", 0.5, 0.5, 0.5], ["O", "2e", 0, 0.5, 0.5]], "relaxed_in": "r²SCAN", "starting_structure": "a calculated one from the Materials Project", "slab": {"atoms": 96, "thickness_A": 16.4, "surface_cell": {"a": 5.42, "b": 12.55, "gamma": 90.0}}}, "values": {"surface_energy_J_per_m2": 1.14, "ionisation_energy_eV": 4.59, "electron_affinity_eV": 4.39, "gap_at_face_eV": 0.2, "tensile_surface_stress_averaged_over_directions_N_per_m": -0.3, "outer_atoms_move_out_from_slab_middle_A": {"O": -0.28}, "moment_within_spheres_of_topmost_atoms_μB": {"Cu": 0.39}, "their_moment_within_spheres_in_the_crystal_μB": {"Cu": 0.47}}, "ground_state": {"method": "r²SCAN", "program": "dft", "energy_above_hull_meV_per_atom": 8, "magnetic_order": "antiferromagnetic"}, "notes_on_the_results": {"notes": ["A calculation of the band edges in HSE06 failed.", "The surface stress isn't converged with thickness: a thinner slab gives -0.5 N/m.", "The remaining notes are on the crystal's structure and ground state.", "Learned potentials relaxed some other structures of this formula and put them higher, and DFT didn't calculate them, so one may still be lower.", "Without a U, the gap in r²SCAN of a compound with moments on an open d shell can be several times too narrow."]}, "run_times": {"this_property": ["The learned potential PET-OMat, first guess at the structure, which DFT may not use (8 atoms): 8 s on 4 vCPUs (AMD EPYC).", "The learned potential PET-OMat, screening and relaxations of candidate slabs, 3 runs (at most 96 atoms): from 22 s (1 face) to 3.4 min (12 faces) on 16 vCPUs, summing to 4.8 min.", "r²SCAN relaxation in a fixed cell, 9 runs (spin-polarised, cell with vacuum): from 1.7 min (32 atoms, 25 k-points, 4 steps) to 18 min (96 atoms, 10 k-points, 6 steps) on 16 vCPUs (AMD EPYC), summing to 57 min.", "r²SCAN single point, 13 runs (spin-polarised): from 28 s (8 atoms, 450 k-points) to 17 min (96 atoms, 18 k-points, cell with vacuum) on 16 vCPUs (AMD EPYC), summing to 61 min.", "r²SCAN single point, 5 runs (spin-polarised): from 15 s (8 atoms, 324 k-points) to 97 s (32 atoms, 9 k-points, cell with vacuum) on 4 vCPUs (AMD EPYC), summing to 3.8 min.", "r²SCAN single point with band energies, 3 runs (spin-polarised, cell with vacuum): from 3.4 min (48 atoms, 36 k-points, bands at 24 k-points) to 22 min (96 atoms, 18 k-points, bands at 22 k-points) on 16 vCPUs (AMD EPYC), summing to 30 min.", "r²SCAN single point with band energies, 2 runs (8 atoms, bands at 1 k-point, spin-polarised): 5 s (5×5×5 k-mesh) and 6 s (6×6×6 k-mesh) on 4 vCPUs (AMD EPYC).", "HSE06 single point with band energies (8 atoms, 5×5×5 k-mesh, bands at 5 k-points, spin-polarised): 2.3 min on 16 vCPUs (Intel Xeon).", "HSE06 single point, with its SCF unconverged, 2 runs (64 atoms, 6 k-points, spin-polarised, cell with vacuum): 23 to 34 min each on 32 vCPUs (Intel Xeon).", "HSE06 single point, 3 runs (spin-polarised, cell with vacuum): from 16 min (32 atoms, 9 k-points) to 56 min (24 atoms, 25 k-points) on 16 vCPUs (AMD EPYC), summing to 89 min.", "Together these used 96 vCPU-hours.", "These runs were for 4 cuts of its faces together."]}}